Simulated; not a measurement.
{"formula": "CaLaAsS", "space_group": "R3m", "property": "Raman spectrum", "method": {"name": "harmonic modes at Γ, from force constants by displacements in r²SCAN+rVV10, and Born charges and Raman tensors by perturbation theory in r²SCAN, with Placzek's formula for a powder's areas at 532 nm and 300 K, off resonance", "program": "The DFT code, with our own scripts for the modes, their symmetries and their areas", "known_error": "In our tests on 40 insulators, half of 110 measured Raman lines were met within 1.4%, and nine in ten within 7%; the line of largest area was the one that is measured strongest in 8 of 10 crystals (whose spectra we took from memory), and no efficiency was set against a measured one."}, "notes": ["Strongest means of largest area. Widths aren't calculated, and a narrow line may stand taller.", "Only a few kinds of bond are examined in naming a mode's motion, so it may also stretch others.", "Stability away from Γ wasn't calculated."], "caution": "Some of these results are doubtful; see the notes after them.", "structure": {"cell": {"a": 4.251, "c": 20.374}, "sites": [["Ca", "3a", 0, 0, 0], ["La", "3a", 0, 0, 0.4983], ["As", "3a", 0, 0, 0.7497], ["S", "3a", 0, 0, 0.2511]], "relaxed_in": "r²SCAN+rVV10", "starting_structure": "a calculated one from the Alexandria database"}, "values": {"lines_allowed_by_symmetry": 6, "strongest_line_cm-1": 166, "strongest_line_percent_of_area": 27, "strongest_line_efficiency_1e-9_per_cm_per_sr": 2000, "total_efficiency_1e-9_per_cm_per_sr": 7400, "lines": [{"frequency_cm-1": 119, "symmetry": "E", "area_percent_of_strongest": 3, "kinetic_energy_and_motion": "La 49%, Ca 31%; stretches La–As"}, {"frequency_cm-1": 165, "symmetry": "E", "area_percent_of_strongest": 60, "kinetic_energy_and_motion": "As 56%, S 30%"}, {"frequency_cm-1": 166, "symmetry": "A1", "area_percent_of_strongest": 100, "kinetic_energy_and_motion": "As 48%, La 36%; stretches La–As"}, {"frequency_cm-1": 181, "symmetry": "E", "area_percent_of_strongest": 35, "kinetic_energy_and_motion": "S 53%, Ca 42%; stretches Ca–S"}, {"frequency_cm-1": 217, "symmetry": "A1", "area_percent_of_strongest": 69, "kinetic_energy_and_motion": "S 72%, As 20%; stretches Ca–S"}, {"frequency_cm-1": 222, "symmetry": "A1", "area_percent_of_strongest": 97, "kinetic_energy_and_motion": "Ca 76%"}], "optical_modes_by_where_symmetry_allows_them": {"Raman and infrared": "3A1 + 3E"}, "mean_electronic_permittivity": 8.05}, "ground_state": {"method": "r²SCAN+rVV10", "program": "dft", "energy_above_hull_meV_per_atom": 94, "magnetic_order": "none"}, "notes_on_the_results": {"notes": ["The line at 222 cm⁻¹ is 97% as strong as the strongest, so a small error could make them change places.", "A spectrum might not resolve the strongest and the line at 165.0 cm⁻¹. As one line, they would have an efficiency of 3259 × 10⁻⁹ per cm and steradian, but only vibrations that symmetry makes equal count as one line here.", "In the vibration at 166 cm⁻¹, with the largest move of an atom taken as 0.1 Å, the first-order changes of length include +0.09 Å for La–As (2.97 Å long), +0.06 Å for Ca–S (2.97 Å long), −0.07 Å for Ca–As (2.98 Å long) and −0.08 Å for La–S (3.02 Å long).", "With a least direct gap of only 1.28 eV in r²SCAN+rVV10, the Raman strengths are rough, and in our test a gap of 1.2 eV gave ZnO the wrong strongest line. They grow fast as a gap narrows, so any error in the gap shows in them, and a laser of 2.33 eV that is near the real gap, or above it, gives other strengths, by resonance.", "Polar modes are given at their transverse frequencies, with only the Raman area that is scattered within about 15 cm⁻¹ of those. Their longitudinal and oblique waves scatter at other frequencies, up to 281 cm⁻¹, and are left out of the lines, the total and the shares.", "The remaining notes are on the crystal's structure and ground state.", "At its size, the gap in r²SCAN+rVV10 is typically 20 to 40% too narrow, by our tests, and can be under half the real one."]}, "run_times": {"this_property": ["r²SCAN+rVV10 finite-difference Γ-point phonons with their ground state (4 atoms, 242 k-points): 24 s on 16 vCPUs (Intel Xeon).", "r²SCAN DFPT permittivity and Born charges with their ground state (4 atoms, 242 k-points, 512-point k-mesh for the density and further k-points of its own for the field's response): 1.9 min on 4 vCPUs (Intel Xeon).", "r²SCAN DFPT Raman tensors and χ⁽²⁾ with their ground state (4 atoms, 6×6×6 k-mesh, 10×10×10 k-mesh for the density and further k-points of its own for the field's response): 2.7 min on 16 vCPUs (Intel Xeon).", "Together these used 57 vCPU-minutes."]}}